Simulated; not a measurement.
{"material": "amorphous Si₉₀Li₅Ti₅ oxide", "family": "silicate glasses and oxynitrides", "design": {"base": "Si", "second": "Ti", "second_percent": 5, "third": "Li", "third_percent": 5, "fourth": null, "fourth_percent": 0, "nitrogen": 0}, "nominal_atomic_percent": {"Li": 1.71, "O": 65.81, "Si": 30.77, "Ti": 1.71}, "method": "One cell of this glass, which learned potentials quenched from the melt and DFT then relaxed. One cell's values scatter about the glass's. Springs kept the hot anions from pairing. So fast a quench leaves more disorder than a real glass has, and the composition may really crystallise or unmix. VASP then calculated the cells in r²SCAN+rVV10 at one k-point, without spin. A cell counts as relaxed if no force is over 0.15 eV/Å. A learned potential proposes how the ions follow a strain or a field, and directions in which it slides are pinned. That can leave one cell's modulus a fifth too high. The moduli are Voigt's averages, an upper bound. Neighbours are counted within 1.32 times the cation's usual distance to its three nearest anions, and their means are over the cations. The mean bond length averages each kind of bond's median. The formation energy is from the elements' crystals and molecules, whose runs had their own cutoff and k-meshes, with no correction. The electrons' responses are plain r²SCAN's. The spectrum is of independent electrons on a finer mesh, with the empty bands raised by HSE06's shift. Tauc's line is fitted where α is 30,000 to 100,000 per cm, and no gap is given where it ends well below the cells' lowest transitions. The index is at 633 nm, from ε∞ in a finite field, with that spectrum's dispersion.", "check_against_measurements": {"summary": "Against measurements on dense films and bulk glasses of oxides and oxynitrides, this method's mean error, and its root-mean-square error in a change, were: density 1% low and 5% (45 cases); Young's modulus 18% low and 21% (29 cases); index 1% high and 3% (34 cases); dielectric constant κ 3% low and 37% (76 cases); Tauc gap 13% low and 23% (31 cases, and 1 with no value). Over amorphous materials of all sorts, they were 1% high and 2% for 50 bond lengths, and 1% high and 13% for 53 coordination numbers. No formation energy or thermal conductivity was compared.", "properties": {"density": {"bar": "met", "least_change_taken_as_resolved": "12%"}, "Young's modulus": {"bar": "missed, with an error in a change of 21% (23% among films), against a bar of 11% and 64% for predicting no change", "least_change_taken_as_resolved": "26%"}, "refractive index": {"bar": "missed, with an error in a change of 4.1% among films, against a bar of 3.5% and 19% for predicting no change", "least_change_taken_as_resolved": "7%"}, "dielectric constant κ": {"bar": "missed, with an error in a change of 37% (45% among films), against a bar of 15% and 90% for predicting no change", "least_change_taken_as_resolved": "57%"}, "Tauc gap": {"bar": "missed, with an error in a change of 23%, against a bar of 9% and 39% for predicting no change", "least_change_taken_as_resolved": "26%"}, "mean bond length": {"bar": "missed, with an error in a change of 2.7% among films, against a bar of 2% and 22% for predicting no change", "least_change_taken_as_resolved": "4%"}, "mean coordination number": {"bar": "missed, with an error in a change of 13% (15% among films), against a bar of 10% and 69% for predicting no change", "least_change_taken_as_resolved": "17%"}}}, "atoms_in_the_cell": {"Li": 2, "O": 65, "Si": 31, "Ti": 1}, "density_g_per_cm3": 2.212, "youngs_modulus_gpa": 59.845, "mean_coordination": 4.0, "mean_bond_length_angstrom": 1.645, "formation_energy_ev_per_atom": -2.938, "bulk_modulus_gpa": 32.567, "shear_modulus_gpa": 25.067, "failures": [], "structure_from_the_learned_potential": {"cubic_cell_side_angstrom": 11.423, "positions_angstrom": {"Li": [[8.561, 10.766, 10.095], [9.868, 9.862, 5.514]], "O": [[7.779, 0.028, 8.481], [4.673, 8.006, 10.679], [6.558, 11.118, 6.183], [8.231, 5.504, 1.892], [5.242, 0.564, 2.514], [5.597, 9.535, 1.221], [9.395, 9.921, 1.419], [6.825, 7.009, 9.604], [9.467, 7.625, 2.811], [9.637, 0.795, 9.709], [11.387, 5.321, 10.947], [9.6, 11.387, 3.71], [6.034, 1.831, 4.844], [5.834, 4.579, 2.151], [11.143, 3.01, 9.761], [11.014, 1.939, 2.613], [7.03, 4.429, 11.203], [4.171, 2.83, 3.35], [6.56, 4.603, 8.537], [1.537, 8.382, 7.565], [5.581, 1.776, 7.517], [10.782, 7.259, 8.979], [3.767, 0.482, 4.642], [5.854, 5.519, 6.13], [10.163, 1.762, 7.642], [9.149, 2.635, 4.227], [8.875, 1.039, 1.434], [8.922, 8.913, 9.774], [7.607, 6.55, 4.335], [7.92, 2.577, 9.318], [9.105, 4.795, 9.793], [2.363, 4.426, 10.405], [1.875, 7.353, 3.383], [6.318, 6.904, 0.963], [3.881, 3.495, 0.847], [0.136, 9.073, 2.509], [3.25, 1.293, 8.172], [4.181, 3.926, 7.491], [10.776, 3.767, 5.933], [1.826, 6.889, 9.756], [1.896, 6.283, 0.906], [0.943, 0.709, 9.28], [2.447, 9.967, 3.389], [4.723, 5.444, 10.671], [7.987, 1.832, 6.78], [11.289, 1.162, 0.191], [8.703, 9.513, 6.889], [11.158, 1.254, 5.239], [7.354, 10.592, 2.821], [3.934, 7.639, 1.816], [3.251, 9.522, 5.813], [3.356, 5.238, 2.814], [7.969, 6.844, 7.007], [6.528, 9.201, 8.109], [9.875, 3.372, 0.563], [1.207, 2.225, 7.085], [4.653, 6.43, 8.301], [0.732, 9.128, 5.157], [1.478, 10.984, 7.029], [5.037, 9.735, 3.807], [9.842, 5.228, 3.924], [8.224, 4.511, 5.839], [0.349, 9.186, 9.91], [10.409, 7.862, 0.311], [4.49, 2.873, 9.81]], "Si": [[1.513, 5.725, 10.859], [10.225, 8.57, 1.747], [5.14, 8.023, 0.82], [9.491, 4.04, 4.981], [1.746, 9.514, 6.432], [5.783, 10.446, 2.551], [6.824, 5.345, 1.115], [7.41, 10.351, 7.327], [10.259, 1.919, 1.173], [1.29, 8.854, 3.602], [8.663, 1.462, 8.339], [4.346, 2.471, 8.236], [11.141, 2.298, 6.505], [10.356, 4.138, 10.605], [2.757, 6.616, 2.229], [11.107, 1.391, 10.006], [10.36, 8.343, 10.176], [5.222, 6.75, 9.792], [4.319, 4.038, 2.301], [0.885, 7.931, 8.962], [7.612, 4.112, 9.692], [6.544, 1.334, 6.307], [8.766, 6.228, 3.226], [1.725, 0.923, 7.895], [7.406, 5.907, 5.829], [8.774, 11.105, 2.319], [4.819, 1.448, 3.839], [10.237, 1.463, 3.949], [5.304, 5.102, 7.595], [3.897, 4.04, 10.755], [3.654, 10.294, 4.44]], "Ti": [[7.831, 7.998, 8.413]]}}, "structure_relaxed_by_dft": {"cubic_cell_side_angstrom": 11.398, "positions_angstrom": {"Li": [[8.487, 10.735, 10.092], [9.901, 9.87, 5.485]], "O": [[7.749, 0.011, 8.457], [4.669, 8.005, 10.645], [6.552, 11.092, 6.153], [8.236, 5.495, 1.872], [5.229, 0.564, 2.512], [5.613, 9.517, 1.224], [9.361, 9.898, 1.414], [6.812, 6.975, 9.574], [9.46, 7.611, 2.821], [9.598, 0.776, 9.71], [11.354, 5.312, 10.914], [9.614, 11.355, 3.707], [6.056, 1.839, 4.818], [5.837, 4.571, 2.156], [11.089, 3.001, 9.717], [11.006, 1.956, 2.608], [7.003, 4.413, 11.171], [4.164, 2.834, 3.363], [6.521, 4.586, 8.506], [1.518, 8.355, 7.54], [5.588, 1.786, 7.485], [10.739, 7.231, 8.952], [3.784, 0.488, 4.662], [5.803, 5.524, 6.101], [10.166, 1.686, 7.638], [9.129, 2.617, 4.222], [8.857, 1.051, 1.451], [8.886, 8.895, 9.754], [7.57, 6.533, 4.305], [7.905, 2.567, 9.29], [9.068, 4.8, 9.754], [2.351, 4.399, 10.384], [1.869, 7.352, 3.378], [6.31, 6.89, 0.95], [3.89, 3.486, 0.854], [0.144, 9.075, 2.483], [3.261, 1.266, 8.151], [4.147, 3.91, 7.47], [10.71, 3.759, 5.975], [1.822, 6.869, 9.73], [1.888, 6.268, 0.907], [0.946, 0.708, 9.272], [2.449, 9.969, 3.386], [4.702, 5.438, 10.651], [8.001, 1.816, 6.76], [11.264, 1.168, 0.193], [8.71, 9.493, 6.863], [11.167, 1.272, 5.227], [7.347, 10.584, 2.846], [3.924, 7.636, 1.804], [3.245, 9.495, 5.811], [3.358, 5.239, 2.815], [7.945, 6.817, 6.973], [6.515, 9.153, 8.06], [9.843, 3.375, 0.555], [1.217, 2.235, 7.092], [4.621, 6.421, 8.28], [0.72, 9.129, 5.136], [1.459, 10.96, 7.017], [5.037, 9.707, 3.815], [9.814, 5.211, 3.937], [8.154, 4.482, 5.81], [0.337, 9.163, 9.88], [10.378, 7.834, 0.309], [4.492, 2.864, 9.787]], "Si": [[1.509, 5.707, 10.837], [10.203, 8.551, 1.742], [5.134, 8.014, 0.814], [9.447, 4.021, 4.989], [1.735, 9.494, 6.417], [5.779, 10.424, 2.558], [6.819, 5.332, 1.11], [7.402, 10.312, 7.29], [10.238, 1.93, 1.174], [1.29, 8.856, 3.585], [8.649, 1.435, 8.328], [4.345, 2.456, 8.213], [11.122, 2.29, 6.514], [10.317, 4.138, 10.567], [2.752, 6.611, 2.226], [11.073, 1.382, 9.982], [10.324, 8.321, 10.152], [5.202, 6.738, 9.766], [4.318, 4.037, 2.31], [0.872, 7.902, 8.936], [7.58, 4.101, 9.657], [6.553, 1.335, 6.28], [8.751, 6.212, 3.219], [1.729, 0.917, 7.886], [7.357, 5.89, 5.796], [8.762, 11.084, 2.326], [4.821, 1.453, 3.836], [10.237, 1.465, 3.943], [5.263, 5.093, 7.566], [3.888, 4.024, 10.736], [3.657, 10.276, 4.445]], "Ti": [[7.815, 7.958, 8.386]]}}, "run_times": ["melt and quench on the learned potential PET-MAD-S 1.6 (with VASP's single points, to correct its pressure), 6 runs (99 to 102 atoms): 5,130 to 7,231 s each on 4 vCPUs (AMD EPYC).", "r²SCAN+rVV10 relaxation in VASP, 6 runs (99 to 102 atoms): 412 to 1,888 s each on 16 vCPUs (AMD EPYC).", "r²SCAN response to a field in VASP, 4 runs (99 to 102 atoms): 624 to 1,964 s each on 16 vCPUs (AMD EPYC, Intel Xeon).", "r²SCAN response to a field in VASP (again, by damped steps, as the Born charges had missed their sum rule), 3 runs (99 to 102 atoms): 1,707 to 4,726 s each on 16 vCPUs (AMD EPYC).", "r²SCAN+rVV10 force constants in VASP, 4 runs (99 to 102 atoms): 516 to 1,578 s each on 16 vCPUs (AMD EPYC).", "r²SCAN+rVV10 elastic constants in VASP, 6 runs (99 to 102 atoms): 992 to 1,602 s each on 16 vCPUs (AMD EPYC).", "HSE06 levels in VASP, 4 runs (99 to 102 atoms): 181 to 258 s each on 16 vCPUs (AMD EPYC).", "r²SCAN optical spectrum in VASP, 4 runs (99 to 102 atoms): 594 to 1,040 s each on 16 vCPUs (AMD EPYC)."]}